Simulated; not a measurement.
{"material": "AlN with Ca on 16.7% of the cation sites and Hf on 16.7% of the cation sites, as a (0001) film at +2% biaxial strain", "series": ["AlN with 8 X on cation sites and 8 Hf on cation sites, in a cell of 48 formula units, as a film at +2% strain: the element X changes", "AlN with 8 Ca on cation sites and 8 X on cation sites, in a cell of 48 formula units, as a film at +2% strain: the element X changes", "AlN with n Ca on cation sites and n Hf on cation sites, in a cell of 48 formula units, as a film at +2% strain: the number n changes", "AlN with 8 Ca on cation sites and 8 Hf on cation sites, in a cell of 48 formula units, as a film: the strain changes"], "method": "Plane-wave PAW DFT in our DFT code, with static nuclei, in a neutral periodic cell of 48 formula units, Al32Ca8Hf8N48. Structures were searched with the learned potential PET-MAD, which also proposed the steps, and relaxed on r²SCAN+rVV10's forces at the k-point (¼, ¼, ¼). Values in r²SCAN, PBEsol and LDA are each relaxed again in that functional, on its own lattice, and HSE06's are single points on the r²SCAN+rVV10 structures. Energies, gaps and charges are taken on four k-points that include Γ, after a search for lower electronic states, which also tries spin in the main method, and in the others if the gap is narrow. A gap is between the last filled and the first empty level there, a defect's included. The smooth cutoff is centred at 570 eV, or 510 eV in HSE06. The film is a bulk cell with no surfaces, whose plane is held at this strain from the same composition's stress-free wurtzite phase (positive is tensile). Its height is free. The cations are in one fixed quasi-random arrangement. Coordinations are Hoppe's effective ones, with their weighted bond lengths. The layered structure is the wurtzite's own cell, relaxed with each column's mean buckling held at zero, so it needn't be a minimum. Two cells' levels are lined up by the mean electrostatic potential at their N atoms. There is no vibrational, surface or interface energy.", "known_errors": ["The checks against measurements give mean differences, for r²SCAN+rVV10 unless another method is named. Our marks were set beforehand. A value's is in brackets, and changes between compositions or stresses have to be within 50% of their size, with 80% going the right way.", "The lattice constant a, against AlScN and GaScN films: 0.8% off on 13 values (mark 1%); the changes are 31% off; 9 of 9 go the right way. This met our marks.", "The ratio c/a, against AlScN, AlBN, GaScN and ZnMgO films: 0.9% off on 20 values (mark 1.5%); the changes are 33% off; 12 of 12 go the right way. This met our marks.", "The HSE06 gap, against AlScN, AlBN, AlYN and ZnMgO films: 12% off on 13 values (mark 10%); the changes are 39% off; 7 of 8 go the right way. This missed our marks.", "The dopant's share past which rock salt is lower than wurtzite, against where it first appears in films: 33% off on 4 values (mark 25%). This missed our marks. It's 49% against 35 to 40% in AlScN, 37% against 58% in ZnMgO, and 19% against 30% in AlCrN.", "Other dopants weren't checked, nor the effects of vacancies or strain.", "VASP's r²SCAN+rVV10 differs by 1% on 7 energies (of 339 meV per formula unit on average).", "In undoped crystals, on 33 energies (of 350 meV per formula unit on average), the differences from the RPA are 3% for r²SCAN+rVV10, 5% for r²SCAN, 9% for PBEsol, 6% for LDA and 4% for HSE06.", "A doped cell's stress-free phases are searched twice, the second time harder. So a lower form may remain.", "Another quasi-random arrangement of the dopants changed 36 energies between phases by 5% on average, and 27 meV per formula unit at most."], "energy_over_the_wurtzite_phase_meV_per_formula_unit": {"layered hexagonal (held flat)": {"r²SCAN+rVV10": 198.3, "r²SCAN": 208.6, "PBEsol": 161.6, "LDA": 155.9, "HSE06": 203.8, "methods_agree_on_the_sign": "yes"}}, "lowest_of_these": {"r²SCAN+rVV10": "wurtzite", "r²SCAN": "wurtzite", "PBEsol": "wurtzite", "LDA": "wurtzite", "HSE06": "wurtzite"}, "changes": {"from": "AlN with Ca on 16.7% of the cation sites and Hf on 16.7% of the cation sites, as a (0001) film at 0% biaxial strain", "the layered hexagonal (held flat) phase's energy over the wurtzite phase's, in meV per formula unit": {"r²SCAN+rVV10": -114.3, "r²SCAN": -112.5, "PBEsol": -111.3, "LDA": -115.0, "HSE06": -112.9, "methods_agree_on_the_sign": "yes"}, "the wurtzite phase's gap, in eV": {"r²SCAN+rVV10": -0.07, "r²SCAN": -0.06, "PBEsol": -0.08, "LDA": -0.09, "HSE06": -0.07, "methods_agree_on_the_sign": "yes"}, "the wurtzite phase's last filled and first empty levels, in eV": {"HSE06": [0.03, -0.04]}}, "phases": {"wurtzite": {"search": "PET-MAD relaxed 17 starts, of which 17 kept this phase, and r²SCAN+rVV10 refined 1.", "r²SCAN+rVV10": {"a_A": 3.364, "c_A": 5.029, "c_over_a": 1.495, "mean_u": 0.3993, "least_and_most_buckling_of_a_column_A": [0.13, 0.69], "volume_per_cation_site_A3": 24.64, "by_element": {"Al": {"coordination": 3.8, "bond_A": 1.924, "bader_charge_e": 2.48}, "Ca": {"coordination": 4.2, "bond_A": 2.303, "bader_charge_e": 1.44}, "Hf": {"coordination": 4.0, "bond_A": 2.061, "bader_charge_e": 2.31}, "N": {"coordination": 3.5, "bond_A": 1.96, "bader_charge_e": -2.28}}, "mean_stress_in_the_plane_GPa": 5.3}, "r²SCAN": {"a_A": 3.369, "c_A": 5.047}, "PBEsol": {"a_A": 3.369, "c_A": 5.015}, "LDA": {"a_A": 3.343, "c_A": 4.959}, "gap_eV": {"r²SCAN+rVV10": 2.08, "r²SCAN": 2.12, "PBEsol": 1.71, "LDA": 1.64, "HSE06": 2.87}}, "layered hexagonal (held flat)": {"r²SCAN+rVV10": {"a_A": 3.364, "c_A": 4.539, "c_over_a": 1.349, "mean_u": 0.5, "least_and_most_buckling_of_a_column_A": [0.0, 0.0], "volume_per_cation_site_A3": 22.24, "by_element": {"Al": {"coordination": 3.7, "bond_A": 1.902, "bader_charge_e": 2.5}, "Ca": {"coordination": 4.7, "bond_A": 2.23, "bader_charge_e": 1.38}, "Hf": {"coordination": 4.4, "bond_A": 2.067, "bader_charge_e": 2.32}, "N": {"coordination": 3.6, "bond_A": 1.951, "bader_charge_e": -2.29}}, "mean_stress_in_the_plane_GPa": -13.1}, "r²SCAN": {"a_A": 3.369, "c_A": 4.556}, "PBEsol": {"a_A": 3.369, "c_A": 4.518}, "LDA": {"a_A": 3.343, "c_A": 4.469}, "gap_eV": {"r²SCAN+rVV10": 1.18, "r²SCAN": 1.2, "PBEsol": 0.8, "LDA": 0.73, "HSE06": 1.87}, "last_filled_and_first_empty_levels'_shifts_from_the_wurtzite_phase_eV": {"HSE06": [0.43, -0.57]}}}, "r²SCAN+rVV10_structure_of_the_wurtzite_phase": {"cell_A": [[10.092, 0.0, 0.0], [0.0, 11.653, 0.0], [0.0, 0.0, 10.059]], "fractional_positions": {"Al": "0.9976 0.0114 0.0000; 0.1663 0.2406 0.0040; 0.0008 0.1565 0.2512; 0.9935 0.0077 0.5046; 0.1515 0.2581 0.5038; 0.9954 0.1725 0.7509; 0.1587 0.4135 0.7462; 0.9848 0.6729 0.2620; 0.1581 0.9310 0.2572; 0.9897 0.4969 0.5167; 0.9889 0.6705 0.7435; 0.1569 0.9193 0.7524; 0.3276 0.1646 0.2628; 0.5084 0.4069 0.2628; 0.5105 0.2487 0.5010; 0.3379 0.4965 0.0171; 0.5068 0.7383 0.0005; 0.5138 0.9232 0.2645; 0.5227 0.7525 0.5045; 0.5115 0.9004 0.7479; 0.8349 0.2444 0.9944; 0.6719 0.1574 0.2609; 0.6755 0.9973 0.5058; 0.8338 0.2438 0.5061; 0.6732 0.1661 0.7430; 0.8300 0.4111 0.7483; 0.6577 0.4928 0.9996; 0.8353 0.9240 0.2637; 0.6786 0.5003 0.5081; 0.8282 0.7558 0.5116; 0.6754 0.6634 0.7514; 0.8424 0.9302 0.7465", "Ca": "0.1602 0.4062 0.2336; 0.3425 0.9926 0.9884; 0.3409 0.9986 0.4912; 0.3270 0.1602 0.7280; 0.5062 0.4173 0.7397; 0.3378 0.6830 0.7521; 0.6677 0.0038 0.9883; 0.8218 0.7665 0.9796", "Hf": "0.9942 0.4986 0.9786; 0.1545 0.7558 0.0070; 0.1528 0.7549 0.4947; 0.5010 0.2543 0.0048; 0.3404 0.6727 0.2379; 0.3268 0.4925 0.4911; 0.8321 0.4082 0.2470; 0.6758 0.6664 0.2449", "N": "0.9953 0.0002 0.1953; 0.1628 0.2170 0.1903; 0.9941 0.1681 0.4419; 0.1417 0.4208 0.4572; 0.0055 0.0126 0.6906; 0.1339 0.2643 0.6897; 0.0011 0.1750 0.9434; 0.1751 0.4137 0.9633; 0.9741 0.5228 0.1834; 0.1494 0.7551 0.2167; 0.9806 0.6578 0.4530; 0.1345 0.9186 0.4399; 0.9937 0.5004 0.7138; 0.1330 0.7619 0.6929; 0.0069 0.6635 0.9297; 0.1416 0.9170 0.9445; 0.3382 0.9960 0.2360; 0.5061 0.2450 0.2147; 0.3272 0.2042 0.4491; 0.5203 0.4160 0.4539; 0.3342 0.9564 0.7179; 0.5245 0.2353 0.6806; 0.3297 0.1857 0.9535; 0.4935 0.4249 0.9703; 0.3590 0.4993 0.2169; 0.5119 0.7615 0.1960; 0.3430 0.6759 0.4504; 0.5355 0.9021 0.4460; 0.3049 0.4947 0.6857; 0.5362 0.7474 0.6833; 0.3321 0.6616 0.9998; 0.5140 0.8772 0.9301; 0.6728 0.0011 0.2187; 0.8359 0.2367 0.1894; 0.6753 0.1646 0.4472; 0.8351 0.4123 0.4513; 0.6739 0.0010 0.6972; 0.8348 0.2509 0.6941; 0.6743 0.1907 0.9308; 0.8185 0.4090 0.9469; 0.6609 0.4882 0.1952; 0.8392 0.7632 0.2154; 0.6758 0.6609 0.4466; 0.8384 0.9180 0.4566; 0.6998 0.5118 0.6891; 0.8328 0.7549 0.7037; 0.6465 0.6431 0.9456; 0.8586 0.9427 0.9251"}}, "run_times": ["one phase's search with PET-MAD, and its r²SCAN+rVV10 relaxations in our DFT code, 2 runs (96 atoms): 187 to 205 s each on 8 vCPUs (AMD EPYC).", "one phase's r²SCAN+rVV10 relaxations in our DFT code as a clamped film, with starts and steps from PET-MAD (96 atoms): 189 s on 8 vCPUs (Intel Xeon).", "one route's r²SCAN+rVV10 relaxations and elastic bands in our DFT code, with starts and steps from PET-MAD (96 atoms): 791 s on 8 vCPUs (AMD EPYC 9755).", "r²SCAN+rVV10 single points in our DFT code, with a search for lower electronic states and Bader charges (96 atoms): 772 s on 8 vCPUs (AMD EPYC 9755).", "the phases, bands and saddle relaxed again in r²SCAN, in our DFT code, with steps from PET-MAD (96 atoms): 562 s on 8 vCPUs (AMD EPYC 9755).", "r²SCAN single points in our DFT code, with a search for lower electronic states (96 atoms): 276 s on 8 vCPUs (AMD EPYC 9755).", "the phases, bands and saddle relaxed again in PBEsol, in our DFT code, with steps from PET-MAD (96 atoms): 476 s on 8 vCPUs (AMD EPYC 9755).", "PBEsol single points in our DFT code, with a search for lower electronic states (96 atoms): 70 s on 8 vCPUs (AMD EPYC 9755).", "the phases, bands and saddle relaxed again in LDA, in our DFT code, with steps from PET-MAD (96 atoms): 543 s on 8 vCPUs (AMD EPYC 9755).", "LDA single points in our DFT code, with a search for lower electronic states (96 atoms): 68 s on 8 vCPUs (AMD EPYC 9755).", "HSE06 single points in our DFT code, with a search for lower electronic states (96 atoms): 60 s on one H100."]}